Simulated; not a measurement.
{"formula": "CuHP2O6", "space_group": "C2/c", "property": "band gap", "method": {"name": "HSE06, without phonons or spin–orbit coupling, but for the values that name the coupling", "program": "dft", "known_error": "In our tests on 80 compounds of Cu or Ag, HSE06 missed the measured gap by 0.35 eV on average, and was usually too narrow."}, "notes": ["Coordinates of k are in the reciprocal axes of the conventional cell.", "The remaining notes are on the crystal's structure and ground state.", "r²SCAN binds monovalent Cu in oxides too weakly against divalent Cu and the metal, by about 0.1 eV for each Cu atom in our test against measurement. So it makes Cu₂O unstable against CuO and Cu, though the real one is stable."], "values": {"band_gap_eV": 3.81, "gap_type": "indirect", "valence_top_at": "zone-boundary point k = (1, 0, 0)", "conduction_bottom_at": "Γ", "least_direct_gap_eV": 3.95, "least_direct_gap_at": "Γ", "band_gap_with_spin_orbit_eV": 3.8}, "structure": {"cell": {"a": 10.563, "b": 9.921, "c": 4.59, "beta": 108.69}, "sites": [["Cu", "4e", 0, 0.0917, 0.25], ["H", "4e", 0, 0.6963, 0.25], ["P", "8f", 0.1857, 0.4106, 0.6449], ["O", "8f", 0.093, 0.2983, 0.6571], ["O", "8f", 0.1451, 0.4564, 0.2937], ["O", "8f", 0.1696, 0.1165, 0.2215]], "relaxed_in": "r²SCAN+rVV10", "starting_structure": "a calculated one from the Alexandria database"}, "ground_state": {"method": "r²SCAN+rVV10", "program": "dft", "energy_above_hull_meV_per_atom": 58, "band_gap_eV": 2.33, "magnetic_order": "none"}, "notes_on_the_results": {"notes": ["The gap with spin–orbit coupling is HSE06's, less the 0.01 eV that the coupling takes from the gap in r²SCAN on this structure."]}, "run_times": {"this_property": ["HSE06 single point with band energies (20 atoms, 45 k-points, bands at 5 k-points): 13 s on 16 vCPUs (AMD EPYC).", "r²SCAN single point (20 atoms, 40 k-points): 9 s on 4 vCPUs (Intel Xeon).", "r²SCAN single point (20 atoms, 168 k-points): 5 s on 16 vCPUs (AMD EPYC).", "r²SCAN single point with band energies (20 atoms, 40 k-points, bands at 105 k-points): 6 s on 16 vCPUs (AMD EPYC).", "r²SCAN single point with band energies (20 atoms, 40 k-points, bands at 10 k-points): 9 s on 4 vCPUs (Intel Xeon).", "r²SCAN+SOC single point with band energies (20 atoms, 40 k-points, with a search for the band edges over many further k-points): 9 s on 16 vCPUs (AMD EPYC).", "Together these used 10 vCPU-minutes.", "Of these, the runs added for a study of the band edges with spin–orbit coupling (methods run: r²SCAN, r²SCAN+SOC) used 6.5 vCPU-minutes.", "A calculation may also rest on runs that weren't added for it."]}}